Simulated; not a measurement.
{"formula": "Ce3CBi", "space_group": "Pm-3m", "property": "optical response and colour of a metal", "method": {"name": "r²SCAN", "program": "dft", "known_error": "In our tests on 21 metals, its reflectance near 633 nm missed the measured one by 4 percentage points in the median, but by 19 to 28 in copper, TiN and AuAl₂, and in an earlier test by 38 in VN."}, "notes": ["The spectrum is that of independent particles, without local fields or spin–orbit coupling. The free electrons' damping isn't calculated, but taken as 0.1 eV. The transitions between bands are smeared by 0.1 eV, and their lifetimes, which would smooth peaks and dips, are left out.", "A reflectance is a flat surface's at normal incidence, and the colour is that of its mirror reflection in daylight. They and ε are means over polarisations. The film is free-standing and has that mean ε, and the sunlight is AM1.5G. The sphere is far smaller than the wavelength, and a value for a range is a mean over photon energy. The dip is the lowest clear local minimum from 390 to 750 nm, and its place is only rough.", "These are the figures of the magnetic order that is given, and can change much with that order. The plasma energy and colour can be far off if the moments are false. Correlation, which makes the electrons of a narrow f band heavier, is left out, so the real plasma energies are probably lower. r²SCAN misplaces the f levels of Ce, so the transitions from or to them are unreliable.", "The lowest plasmon is taken as the first energy at which ε₁ rises through zero with an ε₂ under 2, or under 5 if that zero is sharp. The strongest peak of energy loss can lie far higher. Over 8 eV ε₁ often grazes zero, so the plasmon can be many eV wide, and another zero could have counted. Its energy hasn't been tested against measurement.", "The remaining notes are on the crystal's structure and ground state.", "r²SCAN leaves the 4f electron of trivalent Ce at the Fermi level, which can make an insulator a metal. A partly filled 4f shell has several states in r²SCAN, and a calculation can end in one that is up to 0.1 eV per atom above the lowest.", "r²SCAN can give a metal moments that are too large, or that the real one lacks, and can choose the wrong order."], "caution": "The crystal's structure or ground state is in some doubt; see the notes after the results.", "structure": {"cell": {"a": 5.067}, "sites": [["Ce", "3c", 0, 0.5, 0.5], ["C", "1b", 0.5, 0.5, 0.5], ["Bi", "1a", 0, 0, 0]], "relaxed_in": "r²SCAN", "starting_structure": "a calculated one from the Alexandria database"}, "values": {"unscreened_plasma_energy_of_free_electrons_eV": 3.55, "lowest_plasmon_eV": 11.4, "interband_onset_eV": null, "reflectance_percent": {"450 nm": 38, "550 nm": 34, "633 nm": 33, "650 nm": 33}, "permittivity_at_633_nm": {"ε1": 4.0, "ε2": 8.4}, "dip_in_reflectance": {"wavelength_nm": 600, "reflectance_percent": 33}, "interband_ε2": {"0.5 eV": 27, "0.75 eV": 37, "1 eV": 27, "1.25 eV": 15, "1.5 eV": 10, "2 eV": 8.3, "3 eV": 12, "5 eV": 9.7}, "colour_CIELAB": {"L*": 65, "a*": 2, "b*": -5, "C*": 5}, "sunlight_absorbed_by_an_opaque_piece_percent": 53, "daylight_through_a_10_nm_film_percent": 44, "absorption_of_a_small_sphere_in_water_um2_per_um3": {"400 to 700 nm": 13, "700 to 1350 nm": 10}, "mean_interband_ε2_from_800_to_2500_nm": 24}, "ground_state": {"method": "r²SCAN", "program": "dft", "energy_above_hull_meV_per_atom": 5, "magnetic_order": "ferromagnetic", "kind_of_order_is_decided_in_this_method": false}, "notes_on_the_results": {"notes": ["The mean ε₁ first rises through zero at 1.60 eV, but with an ε₂ of 9.5 that is too damped to count as a plasmon. The lowest zero that is sharp, or has little loss, is the plasmon at 11.40 eV.", "Up to 8 eV, the mean ε₂ of the transitions between bands has local peaks of 39 at 0.8 eV and 16 at 3.6 eV. It is already over 1 at 0.3 eV, the lowest energy that is looked at, so no onset is given. A clear window, in which it stays under 1 just above the plasmon, is looked for only where the plasmon lies under 5 eV.", "Between 0.5 and 5 eV, a small sphere of it in water absorbs with its most prominent peak at 1.56 eV, where its cross-section for each volume is 16 μm² per μm³ and ε is −0.88 + 9.6i. By 5 eV that cross-section has risen further, to 55. The sphere's plasmon needs ε₁ near −3.5 and a small ε₂.", "The remaining notes are on the crystal's structure and ground state.", "The magnetic order is undecided, since the lowest states are too close to rank with confidence."]}, "run_times": {"this_property": ["r²SCAN single point with independent-particle optics (5 atoms, 686 k-points, 73 empty bands, k·p interpolation between the k-points, spin-polarised): 6.9 min on 4 vCPUs (Intel Xeon)."]}}